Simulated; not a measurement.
{"series": "added Br (1 for each (1×1) cell), on bare (100) faces of the class: group IV", "what_changes": "the material, and with it the slab's cell and thickness", "about": "These values are gathered from the members' own records, and the series may have further members that aren't given here. A pair of members is compared in the methods that have both. The methods disagree on it if two put it in opposite orders, each by more than any stated margin, and it's otherwise too close to tell if one is within that margin. Signs are counted likewise. A percentage is null where the mean size is within the margin. Agreement between methods doesn't show that they're right.", "quantities": [{"quantity": "the mean energy of 1/2 Br₂(g) → Br(surface), in eV", "methods_and_checks": ["r²SCAN+rVV10, on the lowest structures that a search on learned potentials and DFT's relaxations found. A mean or a change counts from the starting surface. RPBE, rev-vdW-DF2 and HSE06 are single points on the r²SCAN+rVV10 structures and lattice, and of those only rev-vdW-DF2 has dispersion. The cell keeps the untreated lattice, so a modified layer can be strained. Energies have no zero-point, thermal or spin–orbit terms, and none is a barrier. Against measurements, r²SCAN+rVV10 overbound atoms on metals by a mean 12% of their bonds (28% for halogens), where RPBE erred by 5%, and its shifts of levels were off by 38%. Both missed our marks. No binding energy was checked on a semiconductor."], "members": [{"member": "bare Ge(100), with buckled dimers (p(2×2)), at 6.3 per nm²", "note": "The added atoms lie on the surface, and break none of its back bonds.", "r²SCAN+rVV10": -1.99, "RPBE": -1.43, "rev-vdW-DF2": -1.71, "HSE06": -1.77}, {"member": "bare Si(100), with buckled dimers (p(2×2)), at 6.8 per nm²", "note": "The added atoms lie on the surface, and break none of its back bonds.", "r²SCAN+rVV10": -2.46, "RPBE": -1.92, "rev-vdW-DF2": -2.24, "HSE06": -2.26}, {"member": "bare Si₀.₅Ge₀.₅(100), with buckled dimers (p(2×2)), at 6.5 per nm²", "note": "The added atoms lie on the surface, and break none of its back bonds.", "r²SCAN+rVV10": -2.2, "RPBE": -1.63, "rev-vdW-DF2": -1.94, "HSE06": -1.99}], "agreement": {"margin": 0.03, "all methods": {"on_each_member's_sign": {"agree": 3, "disagree": 0}, "on_each_pair's_order": {"agree": 3, "disagree": 0}}, "RPBE against r²SCAN+rVV10": {"on_each_member's_sign": {"agree": 3, "disagree": 0}, "on_each_pair's_order": {"agree": 3, "disagree": 0}, "mean_difference": 0.557, "mean_absolute_difference_as_percent_of_the_mean_size": 25.1, "mean_absolute_difference_in_changes_between_members_as_percent_of_their_mean_size": 6.4}, "rev-vdW-DF2 against r²SCAN+rVV10": {"on_each_member's_sign": {"agree": 3, "disagree": 0}, "on_each_pair's_order": {"agree": 3, "disagree": 0}, "mean_difference": 0.253, "mean_absolute_difference_as_percent_of_the_mean_size": 11.4, "mean_absolute_difference_in_changes_between_members_as_percent_of_their_mean_size": 12.8}, "HSE06 against r²SCAN+rVV10": {"on_each_member's_sign": {"agree": 3, "disagree": 0}, "on_each_pair's_order": {"agree": 3, "disagree": 0}, "mean_difference": 0.21, "mean_absolute_difference_as_percent_of_the_mean_size": 9.5, "mean_absolute_difference_in_changes_between_members_as_percent_of_their_mean_size": 4.3}}}, {"quantity": "the rise of the vacuum level over the slab's inside, in eV", "methods_and_checks": ["r²SCAN+rVV10, on the lowest structures that a search on learned potentials and DFT's relaxations found. A mean or a change counts from the starting surface. RPBE, rev-vdW-DF2 and HSE06 are single points on the r²SCAN+rVV10 structures and lattice, and of those only rev-vdW-DF2 has dispersion. The cell keeps the untreated lattice, so a modified layer can be strained. Energies have no zero-point, thermal or spin–orbit terms, and none is a barrier. Against measurements, r²SCAN+rVV10 overbound atoms on metals by a mean 12% of their bonds (28% for halogens), where RPBE erred by 5%, and its shifts of levels were off by 38%. Both missed our marks. No binding energy was checked on a semiconductor."], "members": [{"member": "bare Ge(100), with buckled dimers (p(2×2)), at 6.3 per nm²", "r²SCAN+rVV10": 1.04, "RPBE": 1.06, "rev-vdW-DF2": 1.07, "HSE06": 1.17}, {"member": "bare Si(100), with buckled dimers (p(2×2)), at 6.8 per nm²", "r²SCAN+rVV10": 0.43, "RPBE": 0.4, "rev-vdW-DF2": 0.44, "HSE06": 0.51}, {"member": "bare Si₀.₅Ge₀.₅(100), with buckled dimers (p(2×2)), at 6.5 per nm²", "r²SCAN+rVV10": 0.75, "RPBE": 0.77, "rev-vdW-DF2": 0.78, "HSE06": 0.87}], "agreement": {"margin": 0.03, "all methods": {"on_each_member's_sign": {"agree": 3, "disagree": 0}, "on_each_pair's_order": {"agree": 3, "disagree": 0}}, "RPBE against r²SCAN+rVV10": {"on_each_member's_sign": {"agree": 3, "disagree": 0}, "on_each_pair's_order": {"agree": 3, "disagree": 0}, "mean_difference": 0.00333, "mean_absolute_difference_as_percent_of_the_mean_size": 3.2, "mean_absolute_difference_in_changes_between_members_as_percent_of_their_mean_size": 8.2}, "rev-vdW-DF2 against r²SCAN+rVV10": {"on_each_member's_sign": {"agree": 3, "disagree": 0}, "on_each_pair's_order": {"agree": 3, "disagree": 0}, "mean_difference": 0.0233, "mean_absolute_difference_as_percent_of_the_mean_size": 3.2, "mean_absolute_difference_in_changes_between_members_as_percent_of_their_mean_size": 3.3}, "HSE06 against r²SCAN+rVV10": {"on_each_member's_sign": {"agree": 3, "disagree": 0}, "on_each_pair's_order": {"agree": 3, "disagree": 0}, "mean_difference": 0.11, "mean_absolute_difference_as_percent_of_the_mean_size": 14.9, "mean_absolute_difference_in_changes_between_members_as_percent_of_their_mean_size": 8.2}}}]}